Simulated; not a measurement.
{"formula": "Li4PaPu3S8", "space_group": "R-3m", "property": "band gap", "method": {"name": "HSE06, without phonons or spin–orbit coupling", "program": "dft"}, "notes": ["HSE06 exaggerates a metal's splitting of the spins, and can make a half-metal of one that really has no such gap, or no moments.", "The calculation keeps the crystal's symmetry, so it could miss a gap that needs orbitals or charges to order, or atoms to pair.", "The remaining notes are on the crystal's structure and ground state.", "Few compounds of Pa have been made, so a missing competing phase is likelier than usual.", "A partly filled 5f shell has several states in r²SCAN, and a calculation can end in one that is up to 0.1 eV per atom above the lowest, with another gap and another ranking of the magnetic orders.", "The ground state's moments on protactinium and plutonium are the spins alone, without the orbital moments that spin–orbit coupling brings. The real moments on protactinium and plutonium, and their order, may be quite different, or they may vanish.", "r²SCAN puts the filled 5f levels of protactinium and plutonium too high and the empty ones too low, which can close a gap, and then makes its magnetic order unreliable.", "r²SCAN can give a metal moments that are too large, or that the real one lacks, and can choose the wrong order."], "caution": "Some of these results are doubtful; see the notes after them.", "structure": {"cell": {"a": 8.034, "c": 18.51}, "sites": [["Li", "3a", 0, 0, 0], ["Li", "9e", 0.5, 0, 0], ["Pa", "3b", 0, 0, 0.5], ["Pu", "9d", 0.5, 0, 0.5], ["S", "6c", 0, 0, 0.2513], ["S", "18h", 0.1626, 0.8374, 0.5843]], "relaxed_in": "r²SCAN", "starting_structure": "a calculated one from the Alexandria database"}, "values": {"band_gap_eV": 0.0, "gap_of_one_spin_eV": 3.58}, "ground_state": {"method": "r²SCAN", "program": "dft", "energy_above_hull_meV_per_atom": 33, "band_gap_eV": 0.0, "band_gap_with_spin_orbit_eV": 0.0, "magnetic_order": "ferromagnetic", "kind_of_order_is_decided_in_this_method": false}, "notes_on_the_results": {"notes": ["It is a half-metal in HSE06: the minority spin has a gap of 3.58 eV, with the Fermi level about 3.5 eV above the gap's lower edge.", "HSE06's state is the lower of two that were found with the d or f orbitals filled differently, by 20 meV per atom.", "In r²SCAN it is a half-metal too.", "The remaining notes are on the crystal's structure and ground state.", "The magnetic order is undecided, since the lowest states are too close to rank with confidence."], "on_the_method": {"known_error": "In our tests HSE06 and r²SCAN disagreed on which magnets are half-metals, as on Co₂MnSi and Co₂FeSi, and we have no test of one spin's gap against measurement."}}, "run_times": {"this_property": ["HSE06 single point with band energies (16 atoms, 50 k-points, bands at 7 k-points, spin-polarised): 10 min on 16 vCPUs (Intel Xeon).", "HSE06 single point with band energies (16 atoms, 50 k-points, bands at 7 k-points, spin-polarised): 26 min on 32 vCPUs (Intel Xeon).", "PBEsol+U single point, 7 runs (16 atoms, 2×2×2 k-mesh, spin-polarised): 17 s to 4.6 min each on 4 vCPUs (Intel Xeon), summing to 18 min.", "PBEsol+U search for the lowest filling of the orbitals (16 atoms, 2×2×2 k-mesh, spin-polarised, light settings): 8.3 min on 4 vCPUs (Intel Xeon).", "Together these used 18 vCPU-hours."]}}